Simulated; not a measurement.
{"formula": "La2Rh2Cd", "space_group": "P4/mbm", "property": "optical response and colour of a metal", "method": {"name": "r²SCAN", "program": "dft", "known_error": "In our tests on 21 metals, its reflectance near 633 nm missed the measured one by 4 percentage points in the median, but by 19 to 28 in copper, TiN and AuAl₂, and in an earlier test by 38 in VN."}, "notes": ["The spectrum is that of independent particles, without local fields or spin–orbit coupling. The free electrons' damping isn't calculated, but taken as 0.1 eV. The transitions between bands are smeared by 0.1 eV, and their lifetimes, which would smooth peaks and dips, are left out.", "A reflectance is a flat surface's at normal incidence, and the colour is that of its mirror reflection in daylight. They and ε are means over polarisations. The film is free-standing and has that mean ε, and the sunlight is AM1.5G. The sphere is far smaller than the wavelength, and a value for a range is a mean over photon energy.", "r²SCAN misplaces the f levels of La, so the transitions from or to them are unreliable.", "The lowest plasmon is taken as the first energy at which ε₁ rises through zero with an ε₂ under 2, or under 5 if that zero is sharp. The strongest peak of energy loss can lie far higher. Over 8 eV ε₁ often grazes zero, so the plasmon can be many eV wide, and another zero could have counted. Its energy hasn't been tested against measurement."], "structure": {"cell": {"a": 7.728, "c": 3.903}, "sites": [["La", "4g", 0.1671, 0.6671, 0], ["Rh", "4h", 0.3615, 0.8615, 0.5], ["Cd", "2b", 0, 0, 0.5]], "relaxed_in": "r²SCAN", "starting_structure": "a calculated one from the Materials Project"}, "values": {"unscreened_plasma_energy_of_free_electrons_eV": 2.69, "least_unscreened_plasma_energy_over_polarisations_eV": 2.49, "polarisation_of_plasmon_and_onset": "along c", "lowest_plasmon_eV": 11.16, "interband_onset_eV": null, "reflectance_percent": {"450 nm": 56, "550 nm": 56, "633 nm": 58, "650 nm": 59}, "permittivity_at_633_nm": {"ε1": -2.7, "ε2": 24}, "interband_ε2": {"0.5 eV": 80, "0.75 eV": 44, "1 eV": 33, "1.25 eV": 33, "1.5 eV": 31, "2 eV": 23, "3 eV": 12, "5 eV": 7.7}, "plasmonic_quality_−ε1/ε2_at_633_nm": 0.11, "colour_CIELAB": {"L*": 80, "a*": 0, "b*": 1, "C*": 1}, "sunlight_absorbed_by_an_opaque_piece_percent": 41, "daylight_through_a_10_nm_film_percent": 21, "width_of_hyperbolic_range_eV": 0.0, "absorption_of_a_small_sphere_in_water_um2_per_um3": {"400 to 700 nm": 16, "700 to 1350 nm": 4.5}, "mean_interband_ε2_from_800_to_2500_nm": 41}, "ground_state": {"method": "r²SCAN", "program": "dft", "energy_above_hull_meV_per_atom": 51, "magnetic_order": "none"}, "notes_on_the_results": {"notes": ["The free electrons' plasma energy is 2.69 eV (2.5 across c and 3.1 along c). The plasmon is given for light polarised along c, where the crystal conducts best. That polarisation's ε₁ first rises through zero at 0.80 eV, but with an ε₂ of 32 that is too damped to count as a plasmon. The lowest zero that is sharp, or has little loss, is the plasmon at 11.16 eV.", "For light polarised along c, the ε₂ of the transitions between bands is already over 1 at 0.3 eV, the lowest energy that is looked at, so no onset is given. A clear window, in which it stays under 1 just above the plasmon, is looked for only where the plasmon lies under 5 eV.", "At 633 nm, depending on the polarisation, it reflects 58% across c and 60% along c, a contrast of 3 points by the unrounded values.", "The absorption of a small sphere of it in water has no strong, clear peak between 0.5 and 5 eV, but rises to 70 μm² per μm³ by 5 eV. The sphere's plasmon needs ε₁ near −3.5 and a small ε₂.", "From 1.05 eV to 1.89 eV, ε₁ is negative for one polarisation and positive for another, and that is the widest of several such stretches. But to count as hyperbolic it has to be larger in size than ε₂ in both, and no such range is 0.05 eV wide. Within that stretch it comes nearest at 1.56 eV, where ε is −5.3 + 26i across c and 8.5 + 36i along c."]}, "run_times": {"this_property": ["r²SCAN single point with independent-particle optics (10 atoms, 252 k-points, 134 empty bands): 51 min on 4 vCPUs (AMD EPYC)."]}}